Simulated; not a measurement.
{"property": "binding energies and charge levels of a defect pair", "host": "zinc-blende BAs", "formula": "BAs", "space_group": "F-43m", "defect": "Be on a site of B next to a vacancy of B", "symbol": "Be_B–v_B", "method": "The defects' values and the gaps are calculated by DFT, and not measured. The main ones are the hybrid HSE06's, with r²SCAN's beside them where those were obtained. The program is the DFT code, a plane-wave PAW code, at 420 eV, with one mean-value k-point in each supercell. In every functional the cell is held at r²SCAN's lattice, and the host's sites and the distances between them are r²SCAN's. At each charge r²SCAN relaxed many starts in the small cell (sites, bonds made or broken, spins and random moves), and the best of those in the main cell. HSE06 then relaxed the best few at the charges that might be stable, with further starts where a carrier might settle on one atom. In the main cell the lowest states' energies add r²SCAN's change from that k-point to a 2×2×2 mesh. Charged cells have Kumagai and Oba's correction (Phys. Rev. B 89, 195205), by our own code, with the static permittivity. Band edges are the perfect crystal's in the same functional, a hybrid's from a coarse mesh plus r²SCAN's change to a fine one, and they aren't shifted to the measured gap. As a check of the size, r²SCAN's lowest structures were relaxed again in the large cell. There is no spin–orbit coupling, dispersion term or vibrational energy. Each run's spin is collinear and fixed. Open shells with no net spin were tried only on dangling bonds in a covalent crystal, or where some moments had turned over by themselves. Holes on separate anions were mostly tried only with parallel spins, so their net spin is undecided.", "known_error": "Against 60 measured levels of pairs, most of them in Si and none a deep one in an oxide, this method's HSE06 missed by 0.09 eV on average and by at most 0.42, so close levels or spins may be in the wrong order, and 14 of the 60 came out metastable or at or beyond a band's edge. Against 18 measured binding energies HSE06 missed by 0.21 eV on average and by at most 0.74, nearly always binding too strongly. Other functionals' values weren't checked against measurements. Levels in wide-gap oxides and nitrides are probably less sure, since they move with the share of exact exchange. The large cell moved about 95% of r²SCAN's levels and bindings by 0.09 eV or less, though it tends to move a layered host's further. Searching 61 defects again, with three times the random moves, found a lower state in HSE06 for 5 of them, by 0.2 to 0.5 eV, and at 7 of 183 stable charges.", "definitions": "The two parts are nearest neighbours of their kinds of site, and an interstitial lies beside its partner or on an atom beside it. A binding energy is the separate parts' energy less the pair's, so it's positive where they attract. At a fixed charge the parts share it in the cheapest way that their counted states allow, which may leave a hole (h⁺) or an electron (e⁻) to the crystal. At a given Fermi level each has its own stable charge, and electrons come and go at that level. A neutral defect is the lowest of its neutral state and its charged ones with their carriers given to the crystal, at the band's edge or self-trapped. Each charge has the lowest sites, shape and spin that were found for it, so a level may join states on unlike sites. Levels are thermodynamic. Stable charges, structures and unlabelled values are HSE06's. A level at or just beyond an edge is of a localised state, and may lie inside the real gap, above all where HSE06's is too narrow. Another functional's values are for the same charges, from its own valence band, and may lie outside its own gap. They're left out where no such state was obtained in it, or its lowest isn't counted. A state isn't counted if a carrier has over 30% of its weight spread on the far half of the atoms, so shallow, hydrogen-like levels are missing, and such a donor or acceptor shows as charged across the gap. Nor is one in which the host breaks down at an extreme charge, by joining its anions with more holes than the parts bring or by further atoms leaving their sites, though most that have a milder charge's shape do count, as do most pairs with v_O at +2. Such states weren't searched in full. A state's energy is its cell's less the perfect cell's, with its electrons exchanged at the valence band's top and no reservoir for its atoms. Its nearest atoms are in Å from its middle. An atom's moment is the spin in its share of the cell, which can be a neighbour's dangling bond's. A small v is a vacancy.", "notes_with_values_in_HSE06_unless_they_name_another_method": ["Some of these results are doubtful; see the notes after them."], "band_gap_eV": {"HSE06": 1.83, "r2SCAN": 1.38}, "binding_energies": {"at_fixed_charge": [{"reaction": "Be_B(-1) + v_B(0) + h⁺ → Be_B–v_B(0)", "binding_eV": {"HSE06": 0.64}}, {"reaction": "Be_B(-1) + v_B(0) → Be_B–v_B(-1)", "binding_eV": {"HSE06": 0.21, "r2SCAN": 0.22, "r2SCAN_in_the_large_cell": 0.22}}, {"reaction": "Be_B(-1) + v_B(-1) → Be_B–v_B(-2)", "binding_eV": {"HSE06": -0.08, "r2SCAN": -0.14, "r2SCAN_in_the_large_cell": -0.16}}, {"reaction": "Be_B(-1) + v_B(-2) → Be_B–v_B(-3)", "binding_eV": {"HSE06": -0.5, "r2SCAN": -0.53, "r2SCAN_in_the_large_cell": -0.53}}], "by_fermi_level_in_HSE06": [{"fermi_level": "the valence band's top", "reaction": "Be_B(-1) + v_B(0) → Be_B–v_B(0) + e⁻", "binding_eV": {"HSE06": 0.64}}, {"fermi_level": "mid-gap", "reaction": "Be_B(-1) + v_B(-1) → Be_B–v_B(-1) + e⁻", "binding_eV": {"HSE06": 0.05}}, {"fermi_level": "the conduction band's bottom", "reaction": "Be_B(-1) + v_B(-3) → Be_B–v_B(-3) + e⁻", "binding_eV": {"HSE06": -0.78}}], "between_neutral_defects_in_HSE06": {"binding_eV": {"HSE06": 0.64}, "with_their_carriers_in_the_crystal": ["Be_B(-1)"]}}, "stable_charges_in_HSE06": [0, -1, -2, -3], "charge_transition_levels": [{"transition": "(0/-1)", "above_valence_band_eV": {"HSE06": 0.44, "r2SCAN": 0.26, "r2SCAN_in_the_large_cell": 0.26}, "below_conduction_band_in_HSE06_eV": 1.39}, {"transition": "(-1/-2)", "above_valence_band_eV": {"HSE06": 1.05, "r2SCAN": 0.84, "r2SCAN_in_the_large_cell": 0.84}, "below_conduction_band_in_HSE06_eV": 0.78}, {"transition": "(-2/-3)", "above_valence_band_eV": {"HSE06": 1.54, "r2SCAN": 1.24, "r2SCAN_in_the_large_cell": 1.26}, "below_conduction_band_in_HSE06_eV": 0.29}], "levels_at_or_just_beyond_an_edge_in_HSE06": [{"transition": "(+1/0)", "above_valence_band_eV": {"HSE06": -0.06, "r2SCAN": -0.13, "r2SCAN_in_the_large_cell": -0.03}, "below_conduction_band_in_HSE06_eV": 1.89}], "parts_alone": {"Be_B": {"stable_charges_in_HSE06": [-1], "charge_transition_levels": []}, "v_B": {"stable_charges_in_HSE06": [0, -1, -2, -3], "charge_transition_levels": [{"transition": "(0/-1)", "above_valence_band_eV": {"HSE06": 0.76, "r2SCAN": 0.48, "r2SCAN_in_the_large_cell": 0.46}, "below_conduction_band_in_HSE06_eV": 1.07}, {"transition": "(-1/-2)", "above_valence_band_eV": {"HSE06": 1.13, "r2SCAN": 0.86, "r2SCAN_in_the_large_cell": 0.89}, "below_conduction_band_in_HSE06_eV": 0.7}, {"transition": "(-2/-3)", "above_valence_band_eV": {"HSE06": 1.55, "r2SCAN": 1.31, "r2SCAN_in_the_large_cell": 1.31}, "below_conduction_band_in_HSE06_eV": 0.28}], "levels_at_or_just_beyond_an_edge_in_HSE06": [{"transition": "(+1/0)", "above_valence_band_eV": {"HSE06": -0.03, "r2SCAN": -0.1, "r2SCAN_in_the_large_cell": -0.04}, "below_conduction_band_in_HSE06_eV": 1.86}]}}, "states": [{"method": "HSE06, with r²SCAN's change to the finer mesh in its energy", "charge": 2, "stable_for_fermi_levels_eV": null, "net_spin_μB": 0, "structure": "One Be lies on a 4-fold site of B, with 4 As at 2.14 to 2.23 Å. A 4-fold site of B is empty, 3.27 Å from the Be.", "energy_eV": {"HSE06": 222.991}, "of_which_Kumagai_Oba_correction_eV": 0.28}, {"method": "HSE06, with r²SCAN's change to the finer mesh in its energy", "charge": 1, "stable_for_fermi_levels_eV": null, "net_spin_μB": 1, "structure": "One Be lies on a 4-fold site of B, with 4 As at 2.12 to 2.20 Å. A 4-fold site of B is empty, 3.29 Å from the Be. Its largest moments, in μB, are 0.48 on As.", "energy_eV": {"HSE06": 222.619}, "of_which_Kumagai_Oba_correction_eV": 0.033}, {"method": "HSE06, with r²SCAN's change to the finer mesh in its energy", "charge": 0, "stable_for_fermi_levels_eV": [0.0, 0.44], "net_spin_μB": 0, "structure": "One Be lies on a 4-fold site of B, with 4 As at 2.13 to 2.23 Å. A 4-fold site of B is empty, 3.25 Å from the Be. Its largest moments, in μB, are 0.46 on As and -0.36 on As. With opposed moments it may be a broken-symmetry stand-in, in which case the true spin state and the gaps to other spins may differ.", "energy_eV": {"HSE06": 222.557}, "of_which_Kumagai_Oba_correction_eV": 0, "nearest_atoms": ["Be 1.15 -1.15 0.02", "As -0.11 0.12 -1.31", "As -2.24 2.24 -1.29", "As 2.47 0.01 1.22", "As -0.01 -2.47 1.22", "As 0.08 2.37 1.25", "As -2.38 -0.10 1.27", "As 2.42 -2.42 -1.26"], "next_state_found": {"method": "HSE06, with r²SCAN's change to the finer mesh in its energy", "higher_by_eV": {"HSE06": 0.03}, "net_spin_μB": 2, "structure": "One Be lies on a 4-fold site of B, with 4 As at 2.13 to 2.21 Å. A 4-fold site of B is empty, 3.26 Å from the Be. Its largest moments, in μB, are 0.48 on As and 0.41 on As."}}, {"method": "HSE06, with r²SCAN's change to the finer mesh in its energy", "charge": -1, "stable_for_fermi_levels_eV": [0.44, 1.05], "net_spin_μB": 1, "structure": "One Be lies on a 4-fold site of B, with 4 As at 2.14 to 2.24 Å. A 4-fold site of B is empty, 3.21 Å from the Be. Its largest moments, in μB, are 0.35 on As and 0.17 on As.", "energy_eV": {"HSE06": 222.993}, "of_which_Kumagai_Oba_correction_eV": 0.201, "nearest_atoms": ["Be 1.14 -0.01 1.14", "As -0.13 1.33 -0.15", "As -2.19 1.30 -2.21", "As -2.28 -1.23 0.02", "As 0.06 -1.25 -2.31", "As 2.47 -1.23 0.00", "As -0.01 -1.23 2.47", "As 2.42 1.25 2.42"], "next_state_found": {"method": "HSE06, with r²SCAN's change to the finer mesh in its energy", "higher_by_eV": {"HSE06": 0.14}, "net_spin_μB": 3, "structure": "One Be lies on a 4-fold site of B, with 4 As at 2.13 to 2.16 Å. A 4-fold site of B is empty, 3.35 Å from the Be. Its largest moments, in μB, are 0.46 on As, 0.44 on As, 0.40 on As and 0.36 on As."}}, {"method": "HSE06, with r²SCAN's change to the finer mesh in its energy", "charge": -2, "stable_for_fermi_levels_eV": [1.05, 1.54], "net_spin_μB": 0, "structure": "One Be lies on a 4-fold site of B, with 4 As at 2.14 to 2.26 Å. A 4-fold site of B is empty, 3.19 Å from the Be. Of the host's other atoms, these have drawn together: As–As from 3.38 to 2.83 Å.", "energy_eV": {"HSE06": 224.039}, "of_which_Kumagai_Oba_correction_eV": 0.669, "nearest_atoms": ["Be -1.13 -0.01 -1.13", "As 0.16 1.31 0.17", "As 2.16 1.29 2.16", "As -0.05 -1.15 2.30", "As 2.30 -1.16 -0.05", "As 0.01 -1.23 -2.47", "As -2.47 -1.23 0.01", "As -2.42 1.24 -2.42"], "next_state_found": {"method": "HSE06, with r²SCAN's change to the finer mesh in its energy", "higher_by_eV": {"HSE06": 0.11}, "net_spin_μB": 2, "structure": "One Be lies on a 4-fold site of B, with 4 As at 2.14 to 2.17 Å. A 4-fold site of B is empty, 3.30 Å from the Be. Its largest moments, in μB, are 0.41 on As, 0.39 on As and 0.24 on As."}}, {"method": "HSE06, with r²SCAN's change to the finer mesh in its energy", "charge": -3, "stable_for_fermi_levels_eV": [1.54, 1.83], "net_spin_μB": 1, "structure": "One Be lies on a 4-fold site of B, with 4 As at 2.14 to 2.18 Å. A 4-fold site of B is empty, 3.27 Å from the Be. Its largest moments, in μB, are 0.34 on As and 0.20 on As.", "energy_eV": {"HSE06": 225.579}, "of_which_Kumagai_Oba_correction_eV": 1.399, "nearest_atoms": ["Be 0.00 1.16 1.15", "As 1.27 -0.10 -0.09", "As 1.20 -2.26 -2.25", "As -1.16 -2.30 0.01", "As -1.17 0.02 -2.30", "As -1.24 2.45 -0.02", "As -1.24 -0.02 2.45", "As 1.22 2.43 2.43"]}, {"method": "HSE06, with r²SCAN's change to the finer mesh in its energy", "charge": -4, "stable_for_fermi_levels_eV": null, "net_spin_μB": 0, "structure": "One Be lies on a 4-fold site of B, with 4 As at 2.14 to 2.15 Å. A 4-fold site of B is empty, 3.30 Å from the Be.", "energy_eV": {"HSE06": 227.838}, "of_which_Kumagai_Oba_correction_eV": 2.406}], "search": {"charges_tried": [-6, -5, -4, -3, -2, -1, 0, 1, 2, 3, 4], "r2SCAN_relaxations_in_the_small_cell": 461, "r2SCAN_relaxations_in_the_main_cell": 86, "HSE06_relaxations": 16}, "host_crystal": {"lattice": "relaxed in r²SCAN", "primitive_cell_Å": ["2.3919 -2.3919 0.0000", "-2.3919 0.0000 -2.3919", "2.3919 2.3919 0.0000"], "atoms_Å": ["B 0.0000 0.0000 0.0000", "As 1.1960 -1.1960 -1.1960"], "static_permittivity_in_r2SCAN_xx_yy_zz": [9.4, 9.4, 9.4], "supercells": {"small": {"atoms": 64, "nearest_image_Å": 9.6}, "main": {"atoms": 216, "nearest_image_Å": 14.4, "matrix": [[-3, 0, 3], [-3, 0, -3], [-3, -6, -3]], "k_point": [0.23, -0.23, -0.25]}, "large": {"atoms": 512, "nearest_image_Å": 19.1}}}, "notes_on_the_results": {"notes_with_values_in_HSE06_unless_they_name_another_method": ["Be_B–v_B(0) has another spin within 0.1 eV, so its spin is undecided.", "v_B(-1) has another spin within 0.1 eV, so its spin is undecided."]}, "run_times": ["search of many r²SCAN relaxations, four at a time, in the small cell, 16 runs (63 to 64 atoms): 381 to 1,270 s each on 16 vCPUs (AMD EPYC, Intel Xeon).", "r²SCAN relaxation, in the main cell, 88 runs: 4 to 11 s each on one H100.", "HSE06 band edges, in the primitive cell (2 atoms): 8 s on 32 vCPUs (AMD EPYC).", "r²SCAN band edges, in the primitive cell, 2 runs (2 atoms): 6 to 22 s each on 32 vCPUs (AMD EPYC).", "HSE06 relaxation, in the main cell, 17 runs: 8 to 43 s each on one H100.", "r²SCAN single point, in the main cell on 2×2×2 k-points, 23 runs: 6 to 15 s each on one H100.", "r²SCAN single point, in the main cell, 10 runs: 4 to 5 s each on one H100.", "r²SCAN relaxation, in the large cell, 7 runs: 9 to 21 s each on one H100."]}